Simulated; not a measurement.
{"step": "HfH(cyclo[CCHCHCHCH])Cp(NH)* → HfHCp(NH)* + cyclo[CCHCHCHCH]*", "abbreviations": {"Cp": "cyclopentadienyl, C5H5"}, "face": "HfN(100)", "about": "Part of a network of reactions for the thermal atomic layer deposition of HfN on itself. The slab was cut from the crystal at rev-vdW-DF2's lattice (a = 4.529 Å), and is 6.9 Å thick, with its lowest 50% of atoms held and Hf and N outermost. In rev-vdW-DF2 it had the lowest surface energy of 6 endings with the film's own formula, of 6 low-index faces that aren't polar, each in its smallest cell. In rev-vdW-DF2's tests of this slab with Cl, CO and an adatom, a finer k-mesh than the energies' moved an energy of adsorption by up to 0.02 eV (1.1%), a wider cell (where the site was the same) by 0.01 eV (0.6%), and more held layers by 0.07 eV (3.0%), where the percentages are of those energies' mean size. Its low work function can bring the program's warning of density in the vacuum, but 7.5 Å more vacuum moved the energies of NH₃, NH₂ and Br by at most 0.001 eV (0.1% of their binding). Vibrations are taken on a rigid slab, so by the reduced mass the stretch of a bond to one of its N, other than H's, can be a quarter or more too low.", "method": "Plane-wave PAW DFT in our DFT code. rev-vdW-DF2 made the structures and vibrations, from starts that learned potentials proposed, and r²SCAN+rVV10, optB88-vdW and RPBE are single points on those structures. optB88-vdW is close kin to rev-vdW-DF2, so their agreement shows little, and RPBE has no dispersion, so it binds large fragments too weakly. A star marks what is adsorbed. Each fragment is alone in its cell on a clean face, where a film that grows is crowded and rough. Energies are electronic, with no zero-point energy unless they say so. The slab is Hf60N60, with its lowest 60 atoms held, in a cell of 1.54 nm² by 27.5 Å, with a dipole correction. Its k-mesh is 2×2 shifted for structures and 3×3 shifted for energies, which are extrapolated from a Gaussian smearing of 0.2 eV. Each energy had a search for lower electronic states. rev-vdW-DF2's also tested for a magnet, and the other methods have spin only where it found one. Wavenumbers are with the slab held still, so by the reduced mass the stretch of a bond to one of its atoms is too low, by up to about half where that atom is much the lighter. Reactants and products are each at their lowest found, and apart, from runs that aren't among those timed here. Atoms count as bonded within 1.22 times the sum of their covalent radii plus 0.1 Å, and hollows of different stacking aren't told apart.", "search": "The learned potential PET-MAD began 32 scans, and refined the lowest, which it also tried at 24 other places. Another learned potential climbed from 32 copies of the lowest tops. DFT tried 1 of the lowest paths, and a lower one may exist. Moves between sites and conformers are taken to be faster than the step. One calculator jumped between all these structures, which is the likely cause of any warning on its trajectory's energy.", "known_errors": ["Against 15 barriers of small molecules on Ru, Rh, Ir and NiAl, derived from measurements (three are those of functionals that match molecular beams, one of them RPBE), the mean absolute error was 0.41 eV (46% of the mean size) in rev-vdW-DF2, 0.50 (55%) in r²SCAN+rVV10, 0.35 (39%) in optB88-vdW and 0.16 (18%) in RPBE. On average rev-vdW-DF2 put the 7 from the gas 0.56 eV (77%) too low, the 5 splittings on the surface 0.29 eV (31%) too low and the 3 recombinations 0.28 eV (22%) too high. In rev-vdW-DF2, 29 differences between them of over 0.2 eV (0.87 on average) were 58% off, and 86% had the right sign. So rev-vdW-DF2 missed our pass mark (0.2 eV and 25%, with differences under 50% off and 85% right in sign). RPBE met it. Trends between faces are barely tested. No measured case had a halogen, a precursor or a large ligand, or was on Mo or a silicide.", "In all 26 whole reactions that were checked against tabulated enthalpies (of metal halides, carbonyls and RuO₄), all four methods put the way from the gaseous precursor to the film too far uphill, by a mean 1.6 to 1.9 eV a molecule (47% to 57% of the mean size). Their spread doesn't show this error, and how it's shared among the steps is unknown.", "A random 162 steps were searched again on PET-MAD alone, about three times as hard and from another seed. In rev-vdW-DF2 its top was over 0.1 eV lower (about 14% of a typical barrier) in 24, and that much higher in 11. Only 10 of the lower ones were converged saddles that lead to the products, and those were at most 0.5 eV lower.", "As a test of the program alone, VASP made r²SCAN+rVV10 single points on the same structures for 1099 steps of smaller fragments without spin. Its barriers differed from our DFT code's by a mean 0.004 eV (0.6% of their mean size), and by at most 0.03."], "outcome": "On the lowest proposed path DFT couldn't converge this step's saddle, so the barrier is only an estimate, which may be too high or too low. The top is no stationary point: DFT relaxed it with its reacting coordinates held where PET-MAD's path was highest, and with springs on any other bond within the adsorbate that was about to part. ", "reaction_energy_eV": {"rev-vdW-DF2": 0.67, "r²SCAN+rVV10": 0.62, "optB88-vdW": 0.67, "RPBE": 0.79, "range": "0.17 eV, 25% of their mean size (0.05 eV without RPBE)", "signs": "agree"}, "in_rev-vdW-DF2": {"apart": {"HfH(cyclo[CCHCHCHCH])Cp(NH)*": "Hf to 4 Hf and 1 N; C to 1 Hf; H to 1 Hf; N to 1 Hf", "HfHCp(NH)*": "Hf to 4 Hf and 1 N; H to 1 Hf; N to 1 Hf", "cyclo[CCHCHCHCH]*": "C to 1 Hf (×3)"}, "at_the_top": {"bonds_to_the_slab_Å": {"Hf1–N(s)": [2.38], "Hf1–Hf(s)": [3.22, 3.23, 3.39, 3.6], "C12–Hf(s)": [2.44], "C13–Hf(s)": [2.73], "C15–Hf(s)": [2.59], "C17–Hf(s)": [2.83], "H21–Hf(s)": [1.98], "N22–Hf(s)": [2.13]}, "own_bonds_Å": {"Hf1–C2": 2.51, "Hf1–C4": 2.53, "C2–C4": 1.42, "Hf1–C6": 2.52, "C4–C6": 1.42, "Hf1–C8": 2.53, "C6–C8": 1.42, "Hf1–C10": 2.51, "C2–C10": 1.42, "C8–C10": 1.42, "Hf1–C12": 2.58, "C12–C13": 1.46, "C13–C15": 1.41, "C15–C17": 1.43, "C12–C19": 1.44, "C17–C19": 1.41, "Hf1–H21": 1.91, "Hf1–N22": 2.04}, "bader_charge_e": -1.43, "bader_charges_e": {"Hf1": 2.01, "C2": -0.16, "C4": -0.13, "C6": -0.16, "C8": -0.13, "C10": -0.14, "C12": -0.61, "C13": -0.14, "C15": -0.22, "C17": -0.17, "C19": -0.08, "N22": -1.43}, "work_function_eV": {"clean": 2.87, "with_it": 3.16}, "d_band_centre_of_the_bonded_atoms_when_clean_eV": 1.44, "largest_move_of_a_slab_atom_Å": 0.36, "wavenumbers_cm-1": "33i 15i 52 61 76 89 111 116 150 155 171 244 253 267 285 307 484 513 561 579 591 603 604 621 715 752 759 783 789 797 811 821 828 833 835 842 880 884 987 1005 1007 1016 1038 1053 1056 1087 1124 1128 1177 1242 1249 1330 1362 1363 1376 1381 1428 1429 1604 3005 3038 3086 3102 3129 3136 3146 3155 3163 3397", "structure_Å": "Hf1 0.00 0.00 2.42; C2 0.30 -0.67 4.82; H3 0.86 -1.57 5.04; C4 0.84 0.64 4.72; H5 1.88 0.91 4.84; C6 -0.23 1.53 4.41; H7 -0.13 2.60 4.24; C8 -1.43 0.77 4.36; H9 -2.42 1.16 4.15; C10 -1.10 -0.58 4.60; H11 -1.80 -1.41 4.60; C12 2.17 1.39 2.23; C13 3.53 0.90 2.40; H14 3.83 -0.15 2.34; C15 4.41 1.95 2.77; H16 5.45 1.83 3.09; C17 3.62 3.14 2.85; H18 3.99 4.12 3.16; C19 2.28 2.78 2.59; H20 1.46 3.50 2.57; H21 -1.67 0.77 1.91; N22 -0.32 -1.99 2.11; H23 -0.38 -2.69 2.86; Hf(s) -1.89 0.88 -0.05; Hf(s) 1.27 1.65 -0.03; Hf(s) -1.06 -2.27 0.13; Hf(s) 2.03 -1.54 -0.13; N(s) 0.10 -0.28 0.06; Hf(s) 4.30 2.35 0.22"}}, "notes": ["Whatever has over nine atoms other than H is in a wider cell than the rest. Each energy is taken against its own cell's clean slab."], "run_times": ["a search for a fragment's poses with the learned potential PET-MAD (143 atoms): 1,313 s on 16 vCPUs (Intel Xeon).", "a search for a step's saddles with the learned potential PET-MAD (143 atoms): 1,636 s on 16 vCPUs (AMD EPYC).", "rev-vdW-DF2 search for a saddle and its ends in our DFT code, with the learned potential PET-MAD choosing the steps, 2 runs (143 atoms): 5,311 to 7,103 s each on 16 vCPUs (AMD EPYC, Intel Xeon).", "rev-vdW-DF2 relaxation of a slab in our DFT code (120 atoms): 125 s on 16 vCPUs (AMD EPYC).", "a run of our DFT code that needed more memory, 2 runs (120 to 143 atoms): 345 to 647 s each on 16 vCPUs (AMD EPYC, Intel Xeon).", "rev-vdW-DF2 single point on a slab in our DFT code, with a search for lower electronic states, 2 runs (120 to 143 atoms): 642 to 1,102 s each on 32 vCPUs (AMD EPYC, Intel Xeon).", "r²SCAN+rVV10 single point on a slab in our DFT code, with a search for lower electronic states, 2 runs (120 to 143 atoms): 819 to 994 s each on 16 vCPUs (Intel Xeon).", "optB88-vdW single point on a slab in our DFT code, with a search for lower electronic states, 2 runs (120 to 143 atoms): 323 to 445 s each on 16 vCPUs (Intel Xeon).", "RPBE single point on a slab in our DFT code, with a search for lower electronic states, 2 runs (120 to 143 atoms): 170 to 226 s each on 16 vCPUs (Intel Xeon).", "rev-vdW-DF2 single point on a slab in our DFT code, with a search for lower electronic states (120 atoms): 122 s on 16 vCPUs (AMD EPYC).", "searches for saddles and their ends with a learned potential, and not DFT (143 atoms): 46 s on one shared H100.", "rev-vdW-DF2 force constants of an adsorbate by finite differences in our DFT code, 4 runs (143 atoms): 2,429 to 8,022 s each on 16 vCPUs (AMD EPYC, Intel Xeon)."]}